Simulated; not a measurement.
{"formula": "C13H11N3O7", "space_group": "P2_1", "property": "band gap", "method": {"name": "HSE06, without phonons or spin–orbit coupling, but for the values that name the coupling", "program": "dft", "known_error": ""}, "notes": ["Coordinates of k are in the reciprocal axes of the conventional cell."], "structure": {"cell": {"a": 9.118, "b": 5.951, "c": 11.93, "beta": 95.25}, "sites": [["C", "2a", 0.0645, 0.0374, 0.3832], ["C", "2a", 0.0753, 0.8406, 0.3218], ["C", "2a", 0.1574, 0.0709, 0.4807], ["C", "2a", 0.1748, 0.6735, 0.3587], ["C", "2a", 0.1992, 1, 0.9611], ["C", "2a", 0.2246, 0.1218, 0.8657], ["C", "2a", 0.2515, 0.0661, 0.0686], ["C", "2a", 0.2601, 0.9074, 0.5151], ["C", "2a", 0.2687, 0.706, 0.456], ["C", "2a", 0.302, 0.323, 0.8777], ["C", "2a", 0.3275, 0.2676, 0.0773], ["C", "2a", 0.3245, 0.4685, 0.7774], ["C", "2a", 0.3525, 0.3979, 0.9848], ["H", "2a", -0.0142, 0.1661, 0.3546], ["H", "2a", 0.0058, 0.817, 0.2441], ["H", "2a", 0.1521, 0.2249, 0.5285], ["H", "2a", 0.1803, 0.5159, 0.3139], ["H", "2a", 0.1812, 0.0613, 0.784], ["H", "2a", 0.2304, 0.9699, 0.1423], ["H", "2a", 0.3508, 0.105, 0.6458], ["H", "2a", 0.357, 0.4974, 0.5698], ["H", "2a", 0.3603, 0.8283, 0.6769], ["H", "2a", 0.4087, 0.5574, 0.9959], ["H", "2a", 0.4726, 0.9438, 0.5876], ["O", "2a", 0.0392, 0.7621, 0.8577], ["O", "2a", 0.1038, 0.6763, 0.0316], ["O", "2a", 0.316, 0.3747, 0.6817], ["O", "2a", 0.3467, 0.6728, 0.7954], ["O", "2a", 0.3587, 0.2299, 0.27], ["O", "2a", 0.3714, 0.5486, 0.4912], ["O", "2a", 0.4282, 0.5416, 0.1973], ["N", "2a", 0.1076, 0.7983, 0.9489], ["N", "2a", 0.3754, 0.3519, 0.1897], ["N", "2a", 0.3665, 0.9462, 0.6116]], "relaxed_in": "r²SCAN+rVV10", "starting_structure": "a measured one from the Crystallography Open Database"}, "values": {"band_gap_eV": 2.74, "gap_type": "direct", "valence_top_at": "zone-boundary point k = (0.5, 0, −0.5)", "conduction_bottom_at": "zone-boundary point k = (0.5, 0, −0.5)", "least_direct_gap_eV": 2.74, "band_gap_with_spin_orbit_eV": 2.74}, "ground_state": {"method": "r²SCAN+rVV10", "program": "dft", "energy_above_hull_meV_per_atom": 389, "band_gap_eV": 1.85, "magnetic_order": "none"}, "notes_on_the_results": {"notes": ["Spin–orbit coupling doesn't change the gap in r²SCAN on this structure, and so is taken not to change HSE06's.", "The remaining notes are on the crystal's structure and ground state.", "Its volume ends 7% smaller than in the measured structure from which it began. The calculation leaves out thermal and zero-point expansion."]}, "run_times": {"this_property": ["HSE06 single point with band energies (68 atoms, 18 k-points, bands at 6 k-points): 47 s on 32 vCPUs (Intel Xeon).", "r²SCAN single point, 2 runs (68 atoms): 17 s (18 k-points) and 44 s (72 k-points) on 16 vCPUs (Intel Xeon).", "r²SCAN single point with band energies, 3 runs (68 atoms, 18 k-points): from 36 s (bands at 25 k-points) to 1.8 min (bands at 67 k-points) on 16 vCPUs (Intel Xeon), summing to 3.0 min.", "r²SCAN+SOC single point with band energies (68 atoms, 18 k-points, with a search for the band edges over many further k-points): 5.9 min on 16 vCPUs (Intel Xeon).", "Together these used 3.1 vCPU-hours.", "Of these, the runs added for a study of the band edges with spin–orbit coupling (methods run: r²SCAN, r²SCAN+SOC) used 2.7 vCPU-hours.", "A calculation may also rest on runs that weren't added for it."]}}